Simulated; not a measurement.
{"formula": "Ba5Se4S", "space_group": "Immm", "property": "point defect", "of": {"defect": "K on Ba's site", "site": ["Ba", "2a", 0, 0, 0]}, "method": {"name": "r²SCAN+rVV10 supercell at one k-point, searched from several starting structures in PBEsol, corrected for its size, and set against HSE06's band edges", "program": "VASP 6.6.1, with our DFT code for the band edges and the permittivity, and pydefect 0.10.1 for the correction", "known_error": "Twenty-four acceptors' levels were 0.26 eV from measured ones on average, and mostly too deep, and localised holes were up to 0.8 eV too deep; formation energies were 0.5 eV off for Schottky and Frenkel pairs, nearly all in halides, and a like calculation of neutral oxygen vacancies was 0.8 eV off."}, "notes": ["The remaining notes are on the crystal's structure and ground state.", "The gap in r²SCAN+rVV10 is typically 20 to 30% too narrow, by our tests."], "caution": "Some of these results are doubtful; see the notes after them.", "values": {"host_band_gap_eV": 2.84, "stable_charges": [0, -1], "further_charges_may_be_stable": true, "transition_levels": [{"charges": "0/-1", "above_valence_band_eV": 0.34, "below_conduction_band_eV": 2.5}], "formation_energy_with_fermi_level_at_valence_band_top_eV": {"+1": 1.82, "0": 0.94, "-1": 1.28}, "formation_energy_with_fermi_level_in_mid_gap_eV": -0.14, "growth_for_these_energies": {"favours_the_defect": "most", "chemical_potentials_from_elements_at_0_K_eV": {"K": -1.7, "Ba": -4.27}, "in_equilibrium_with": ["solid BaSe from the Materials Project", "solid K₂Se₂ from the Materials Project"]}, "unpaired_electrons": {"0": 1, "-1": 0}}, "structure": {"cell": {"a": 4.64, "b": 6.57, "c": 23.216}, "sites": [["Ba", "2a", 0, 0, 0], ["Ba", "4i", 0, 0, 0.2007], ["Ba", "4i", 0, 0, 0.4036], ["Se", "4j", 0.5, 0, 0.0996], ["Se", "4j", 0.5, 0, 0.3016], ["S", "2d", 0.5, 0, 0.5]], "relaxed_in": "r²SCAN+rVV10", "starting_structure": "a calculated one from the Alexandria database"}, "ground_state": {"method": "r²SCAN+rVV10", "program": "our DFT code", "energy_above_hull_meV_per_atom": 4, "magnetic_order": "none"}, "notes_on_the_results": {"notes": ["Charges from +1 to −1 were calculated, in a supercell of 50 atoms whose images lie 11.4 Å apart. There, at one mean-value k-point, away from Γ, VASP relaxed twelve defect structures with PBEsol, and then, with r²SCAN+rVV10, the best at each charge that the defect held. A relaxation stops, often at its first step in the second functional, once it is predicted to gain under 4 meV more in the first or 8 meV in the second, and that gain is counted. One that runs out of steps may have up to 50 meV left. The size correction (after Kumagai and Oba) uses a static permittivity of 12.1 to 12.5 by axis. Of three sites it is on the one that is lowest at a charge of −1, by 0.07 and 0.07 eV in PBEsol. Its other charges were started only there, and on another site its levels may differ.", "Aligned by the mean electrostatic potential, HSE06's valence-band top lies 0.33 eV below r²SCAN+rVV10's, and its conduction-band bottom 0.27 eV above r²SCAN+rVV10's, whose gap is 2.24 eV with the supercell's settings. Unless it is said below, a deep level stays put while those edges move, so its depth changes by that edge's shift.", "At the level (0/−1) the hole is localised on a single Se (one with 5 Ba and 1 K neighbours). Its energy is taken from the orbital that it empties, in the distorted cell with that orbital filled, since r²SCAN would spread it out, and moves with the valence-band top from r²SCAN to HSE06. In our tests holes that spread this far over their neighbours came out 0.2 to 0.3 eV too deep in a cell of the usual size. So this acceptor may really be shallow. It isn't known whether the defect can turn positive, since no starting structure put a second hole into the first one's distortion.", "At a charge of −1, it has 4 Se at 3.32 Å and 2 S at 3.42 Å, where Ba had 4 Se at 3.28 Å and 2 S at 3.28 Å. At a charge of 0 the defect has the localised hole. 44% of its orbital is on one Se, with 18% in all on two more Se, up to 6.5 Å away. The first Se's 5 bonds to Ba, of 3.26 Å, lengthen by 0.06 Å, and its bond to K, of 3.32 Å, lengthens by 0.07 Å.", "These energies put the crystal 4 meV per atom above its competing phases of other formulas, which is within the functional's error, so it is taken as level with them, which narrows the chemical potentials' range or fixes them.", "The following capture's numbers are only for information, and aren't settled, since the carrier is loosely trapped, and in GaN such a one's emission came out 0.8 eV too low. At a charge of 0 the defect can capture an electron from the conduction-band bottom, which frees 2.50 eV. The atoms then move, by 2.0 amu^½ Å in mass-weighted distance, and give 0.29 eV to phonons, so the emission peaks at 2.21 eV. Of that relaxation, 0.17 eV is the correction for the cell's size, mostly for the ions' polarisation beyond it. The motion and its forces are only those within the cell. By the forces that set off that motion, the phonons' mean energy is 18 meV, and so the Huang–Rhys factor is 16. That makes the band 0.17 eV wide at half its height in the cold, and 0.29 eV at 300 K. The two states' parabolas cross 4.2 eV up, which is the classical barrier to capture without light. Any error in HSE06's gap passes into these energies.", "With the Fermi level less than 1.56 eV below the conduction-band bottom its energy is below zero, so it would form until it had pushed the Fermi level back.", "Only the nearest neighbours are listed, so longer bonds may be left out. HSE06 often makes so wide a gap too narrow, by a few tenths of an eV or, in the widest, by over 2 eV, so levels may lie further from one edge or both than is given, and one just inside the true gap may be missed. The edges' error also passes into the formation energies of charged states, and of those with a shallow or localised carrier."]}, "run_times": {"this_property": ["Our DFT code, r²SCAN single point, 2 runs (10 atoms): 9 s (25 k-points) and 16 s (120 k-points) on 4 vCPUs (AMD EPYC).", "Our DFT code, r²SCAN single point with band energies, 2 runs (10 atoms, 25 k-points): 10 s (bands at 13 k-points) and 20 s (bands at 59 k-points) on 4 vCPUs (AMD EPYC).", "Our DFT code, HSE06 single point with band energies (10 atoms, 25 k-points, bands at 4 k-points): 1.9 min on 16 vCPUs (Intel Xeon).", "Our DFT code, r²SCAN single point with band energies (10 atoms, 64 k-points, bands at 4 k-points): 31 s on 4 vCPUs (Intel Xeon).", "Our DFT code, r²SCAN DFPT Γ-point phonons, permittivity and Born charges with their ground state (10 atoms, 40 k-points, further k-points of its own for the field's response): 61 s on 16 vCPUs (Intel Xeon).", "pydefect, finite-size charge corrections, 17 runs: 2 to 4 s each on 4 vCPUs, summing to 39 s.", "Its runs, timed or not, include those on the perfect crystal, and any on an element, but not those behind its hull of competing phases."]}}